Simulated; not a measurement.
{"formula": "SrZnNi(PO4)2", "space_group": "P-1", "property": "surface energy and band edges", "of": {"face": "(0 0 1)", "termination": "Sr, with O at 0.46 Å beneath it as cut"}, "method": {"name": "r²SCAN+U (U = 2.4 eV on Ni) on a slab, with HSE06 for the band edges that are marked so", "program": "dft", "known_error": "Magnets with a gap are untested, and on ten faces of other crystals ionisation energies were on average 0.8 eV too low in r²SCAN and 0.4 eV off in HSE06, and up to 1.7 and 1.1 too low. No slab in those tests had a U."}, "notes": ["The slab was started in the crystal's magnetic order, and no other was tried at the face.", "The band edges are the crystal's own, and leave out the face's states in the gap.", "The moments are sizes, for each element's outermost atoms, however deep those lie. Each is within a sphere whose radius is about 0.4 of its atom's shortest bond, so a change in that bond at the face changes the value by that alone.", "The cut breaks 16.3 Sr–O (2.53 to 2.66 Å) bonds per nm², for the two new faces together.", "With a U, the d or f electrons at a face may have several states, and no other was sought.", "The slab is bare and stoichiometric. A learned potential (PET-OMat) chose its cut and starting positions, from which r²SCAN+U relaxed it, with its middle held. A reconstruction may have been missed.", "The remaining notes are on the crystal's structure and ground state.", "In our tests on oxides of divalent Mn or Ni, the gap in r²SCAN with a U was mostly too narrow, by up to 1.8 eV.", "r²SCAN+U can choose the wrong magnetic order, or give one to a crystal that really has none."], "caution": "Some of these results are doubtful; see the notes after them.", "values": {"surface_energy_J_per_m2": 0.8, "ionisation_energy_eV": 5.27, "electron_affinity_eV": 1.09, "ionisation_energy_hse06_eV": 6.06, "electron_affinity_hse06_eV": 0.58, "gap_at_face_eV": 3.87, "filled_surface_states_above_valence_top_eV": 0.1, "empty_surface_states_below_conduction_bottom_eV": 0.2, "tensile_surface_stress_averaged_over_directions_N_per_m": 0.2, "outer_atoms_move_out_from_slab_middle_A": {"Sr": -0.34}, "moment_within_spheres_of_topmost_atoms_μB": {"Ni": 1.7}, "their_moment_within_spheres_in_the_crystal_μB": {"Ni": 1.71}}, "structure": {"cell": {"a": 5.419, "b": 6.842, "c": 9.264, "alpha": 110.65, "beta": 101.73, "gamma": 97.95}, "sites": [["Sr", "2i", 0.2551, 0.2016, 0.4491], ["Zn", "2i", 0.4866, 0.3859, 0.144], ["Ni", "2i", 0.1381, 0.8534, 0.0607], ["P", "2i", 0.1003, 0.5758, 0.2636], ["P", "2i", 0.343, 0.0223, 0.8017], ["O", "2i", 0.122, 0.4096, 0.1017], ["O", "2i", 0.1211, 0.9523, 0.8686], ["O", "2i", 0.1591, 0.8005, 0.263], ["O", "2i", 0.1721, 0.4734, 0.7126], ["O", "2i", 0.2394, 0.9993, 0.6312], ["O", "2i", 0.3043, 0.5525, 0.3937], ["O", "2i", 0.451, 0.1171, 0.1936], ["O", "2i", 0.5015, 0.2526, 0.92]], "relaxed_in": "r²SCAN+U (U = 2.4 eV on Ni)", "starting_structure": "a calculated one from the Open Quantum Materials Database", "slab": {"atoms": 156, "thickness_A": 25.0, "surface_cell": {"a": 6.84, "b": 10.84, "gamma": 82.1}}}, "ground_state": {"method": "r²SCAN+U", "program": "dft", "energy_above_hull_meV_per_atom": 3, "magnetic_order": "antiferromagnetic"}, "notes_on_the_results": {"notes": ["The lowest of the face's empty states lies only 1.30 eV under the vacuum level, and so may reach well outside the face."]}, "run_times": {"this_property": ["The learned potential PET-OMat, first guess at the structure, which DFT may not use (52 atoms): 16 s on 4 vCPUs (AMD EPYC).", "The learned potential PET-OMat, screening and relaxations of candidate slabs, 6 runs: from 8 s (at most 96 atoms) to 17 min (at most 200 atoms, 11 faces) on 16 vCPUs, summing to 27 min.", "r²SCAN+U relaxation in a fixed cell, 6 runs (spin-polarised, cell with vacuum): from 2.0 min (104 atoms, 4 k-points, 6 steps) to 6.2 min (156 atoms, 4 k-points, 8 steps) on 16 vCPUs (AMD EPYC), summing to 21 min.", "r²SCAN+U single point, 12 runs (spin-polarised): from 23 s (52 atoms, 18 k-points) to 3.4 min (156 atoms, 6 k-points, cell with vacuum) on 16 vCPUs (AMD EPYC), summing to 19 min.", "r²SCAN+U single point with band energies, 5 runs (spin-polarised): from 23 s (52 atoms, 12 k-points, bands at 1 k-point) to 15 min (156 atoms, 6 k-points, bands at 17 k-points, cell with vacuum) on 16 vCPUs, summing to 28 min.", "HSE06 single point with band energies (52 atoms, 12 k-points, bands at 4 k-points, spin-polarised): 89 s on 32 vCPUs (AMD EPYC).", "HSE06 single point, unfinished (104 atoms, 4 k-points, spin-polarised, cell with vacuum): 9.4 h on 32 vCPUs (AMD EPYC).", "HSE06 single point, 2 runs (104 atoms, 4 k-points, spin-polarised, cell with vacuum): 91 min to 6.7 h each on 32 vCPUs.", "Together these used 588 vCPU-hours.", "These runs were for 3 cuts of its faces together."]}}